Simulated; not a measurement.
{"formula": "Au2Sb3Xe2F19", "space_group": "P-1", "property": "electric field gradients and quadrupole couplings", "method": {"name": "r²SCAN+rVV10", "program": "dft", "known_error": "These runs use's own PAW data, which differ from the ground state's."}, "notes": ["The gradients are for atoms at rest. Vzz is the tensor's principal value of largest size. A coupling is the size of eQVzz/h, for the isotope's tabulated quadrupole moment Q (Stone, IAEA, INDC(NDS)-0833, 2021). A site's number counts its element's sites in the structure's order.", "Spin–orbit coupling is left out, which can move the gradients at and beside Au, Sb and Xe. In our tests it moved some heavy elements' by next to nothing, and Bi's in Bi₂Se₃ by over half."], "caution": "Some of these results are doubtful; see the notes after them.", "structure": {"cell": {"a": 6.37, "b": 8.586, "c": 9.074, "alpha": 98.62, "beta": 100.2, "gamma": 112.44}, "sites": [["Au", "2i", 0.0332, 0.7168, 0.6507], ["Sb", "1a", 0, 0, 0], ["Sb", "2i", 0.4729, 0.247, 0.6165], ["Xe", "2i", 0.2537, 0.6197, 0.8656], ["F", "1g", 0, 0.5, 0.5], ["F", "2i", 0.0311, 0.9523, 0.7898], ["F", "2i", 0.1419, 0.2413, 0.0206], ["F", "2i", 0.1577, 0.2408, 0.5479], ["F", "2i", 0.2269, 0.7442, 0.3121], ["F", "2i", 0.2941, 0.0003, 0.0738], ["F", "2i", 0.321, 0.004, 0.5822], ["F", "2i", 0.4006, 0.5081, 0.3487], ["F", "2i", 0.4249, 0.273, 0.816], ["F", "2i", 0.4886, 0.2297, 0.4101]], "relaxed_in": "r²SCAN+rVV10", "starting_structure": "a calculated one from the Materials Project"}, "values": {"sites": {"Au": {"Vzz_1e21_V_per_m2": 19.8, "asymmetry": 0.92, "Vzz_axis": "towards a neighbouring F", "isotope": "197Au", "quadrupole_coupling_size_MHz": 262, "highest_NQR_line_MHz": 148}, "Sb1": {"Vzz_1e21_V_per_m2": 16.1, "asymmetry": 0.17, "isotope": "121Sb", "quadrupole_coupling_size_MHz": 211, "highest_NQR_line_MHz": 62.9}, "Sb2": {"Vzz_1e21_V_per_m2": 7.0, "asymmetry": 0.37, "isotope": "121Sb", "quadrupole_coupling_size_MHz": 92.0, "highest_NQR_line_MHz": 26.9}, "Xe": {"Vzz_1e21_V_per_m2": 85.5, "asymmetry": 0.06, "isotope": "131Xe", "quadrupole_coupling_size_MHz": 236, "highest_NQR_line_MHz": 118}, "F1": {"Vzz_1e21_V_per_m2": 33.3, "asymmetry": 0.01}, "F2": {"Vzz_1e21_V_per_m2": 15.4, "asymmetry": 0.45}, "F3": {"Vzz_1e21_V_per_m2": 16.3, "asymmetry": 0.06}, "F4": {"Vzz_1e21_V_per_m2": 16.3, "asymmetry": 0.36}, "F5": {"Vzz_1e21_V_per_m2": 15.9, "asymmetry": 0.03}, "F6": {"Vzz_1e21_V_per_m2": 16.7, "asymmetry": 0.04}, "F7": {"Vzz_1e21_V_per_m2": 16.7, "asymmetry": 0.03}, "F8": {"Vzz_1e21_V_per_m2": 15.4, "asymmetry": 0.12}, "F9": {"Vzz_1e21_V_per_m2": 15.8, "asymmetry": 0.03}, "F10": {"Vzz_1e21_V_per_m2": 16.3, "asymmetry": 0.14}}}, "ground_state": {"method": "r²SCAN+rVV10", "program": "dft", "energy_above_hull_meV_per_atom": 1, "magnetic_order": "none"}, "notes_on_the_results": {"notes": ["By Löwdin's projections in the DFT code, Au's d orbitals hold 9.36 electrons, and dxy + dx²−y² − (dxz + dyz)/2 − dz² is +0.36, with z along the axis of Vzz. These counts move charge from anions to cations, so they compare only between sites with like neighbours, and to about 0.03 electron. A positive imbalance makes Vzz more positive, but uneven p orbitals, which aren't counted, often outweigh it.", "The gradient at Au is less sure than the known error says. Those of linear gold(I) were 11 to 38% too small, and those of square-planar gold(III) up to 1.9 mm/s off, most of all where the measured one is near zero.", "Where the asymmetry is near 1, Vzz's sign and axis say little.", "The remaining notes are on the crystal's structure and ground state.", "In our tests on compounds of Rh, Ir, Pd, Pt or Au with oxygen or a halogen, so narrow a gap in r²SCAN+rVV10 was typically 45 to 65% narrower than HSE06's, which may itself be too wide."]}, "run_times": {"this_property": ["r²SCAN+rVV10 single point with electric field gradients (26 atoms, 96 k-points): 2.5 min on 4 vCPUs (Intel Xeon).", "r²SCAN+rVV10 single point (26 atoms, 96 k-points): 48 s on 16 vCPUs (AMD EPYC).", "Together these used 23 vCPU-minutes."]}}